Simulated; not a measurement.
{"formula": "V7(PO4)6", "space_group": "P-1", "property": "altermagnetism and spin splitting", "method": {"name": "r²SCAN+U (U = 1 eV on V)", "program": "dft", "known_error": "Its classing of a given order agreed with a second analysis for all 137 antiferromagnets in our tests, so it is as sure as the calculated order and structure."}, "notes": ["In the calculated order, spins are opposed in all of the V4–V4 pairs at 3.04 Å and in all of the V3–V4 pairs at 3.16 Å. An element's sites are numbered as they come in the structure. The real crystal's pattern can be another.", "The remaining notes are on the crystal's structure and ground state.", "In our tests on oxides, the gap in r²SCAN with a U missed measured ones by 0.5 eV on average, and was about as often too wide as too narrow.", "r²SCAN+U can choose the wrong magnetic order, or give one to a crystal that really has none."], "values": {"is_altermagnet": false, "largest_spin_moment_within_a_sphere_μB": 2.23}, "structure": {"cell": {"a": 6.398, "b": 8.084, "c": 9.267, "alpha": 106, "beta": 108.43, "gamma": 101.95}, "sites": [["V", "1a", 0, 0, 0], ["V", "2i", 0.0454, 0.7127, 0.5205], ["V", "2i", 0.2746, 0.8107, 0.2829], ["V", "2i", 0.3908, 0.4646, 0.1172], ["P", "2i", 0.0956, 0.593, 0.8367], ["P", "2i", 0.2254, 0.142, 0.7686], ["P", "2i", 0.3982, 0.2418, 0.3725], ["O", "2i", 0.0149, 0.1781, 0.6586], ["O", "2i", 0.0684, 0.5464, 0.6556], ["O", "2i", 0.1309, 0.7868, 0.929], ["O", "2i", 0.1231, 0.5327, 0.1644], ["O", "2i", 0.2088, 0.945, 0.7051], ["O", "2i", 0.2262, 0.1985, 0.9437], ["O", "2i", 0.2471, 0.2862, 0.4659], ["O", "2i", 0.2737, 0.05, 0.2389], ["O", "2i", 0.3057, 0.5335, 0.9167], ["O", "2i", 0.3664, 0.7514, 0.5027], ["O", "2i", 0.4534, 0.2615, 0.773], ["O", "2i", 0.4506, 0.3739, 0.2893]], "relaxed_in": "r²SCAN+U (U = 1 eV on V)", "starting_structure": "a calculated one from the Materials Project"}, "ground_state": {"method": "r²SCAN+U", "program": "dft", "energy_above_hull_meV_per_atom": 11, "magnetic_order": "antiferromagnetic"}, "notes_on_the_results": {"notes": ["It isn't an altermagnet, since a translation takes one spin's atoms to the other's, which makes the two spins' bands the same at every k-point. None of the orders that were searched is one."]}}